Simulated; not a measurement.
{"formula": "Ca3GeO", "space_group": "Pm-3m", "property": "Bader charges", "method": {"name": "r²SCAN, with Bader's analysis of the density", "program": "our DFT code", "known_error": "In our tests on over 100 crystals, our DFT code's and VASP's mean charges of an element differed by 0.01 e in the median, and by about 0.3 e at most, in perchlorates, where our DFT code's match a calculation with all the electrons."}, "notes": ["A Bader charge is not an oxidation state: in a salt it's usually smaller, and in an alloy it also counts how the atoms share the space.", "Our own script averages the atoms' charges, and gives any maximum of the density on a bond between two like atoms of a non-metal or metalloid to those atoms.", "The remaining notes are on the crystal's structure and ground state.", "A measured crystal that otherwise matches it is reported with a distortion to a lower symmetry, which the calculated one lacks."], "caution": "The crystal's structure or ground state is in some doubt; see the notes after the results.", "values": {"mean_charges_e": {"Ca": 1.36, "Ge": -2.54, "O": -1.55}, "mean_basin_volumes_Å3": {"Ca": 14.1, "Ge": 46.6, "O": 15.1}}, "structure": {"cell": {"a": 4.704}, "sites": [["Ca", "3c", 0, 0.5, 0.5], ["Ge", "1a", 0, 0, 0], ["O", "1b", 0.5, 0.5, 0.5]], "relaxed_in": "r²SCAN", "starting_structure": "a calculated one from the Materials Project"}, "ground_state": {"method": "r²SCAN", "program": "our DFT code", "energy_above_hull_meV_per_atom": 0, "magnetic_order": "none"}, "notes_on_the_results": {"notes": ["The remaining notes are on the crystal's structure and ground state.", "In r²SCAN, a gap as narrow as this crystal's is often half the real one, or less."]}, "run_times": {"this_property": ["Our DFT code, r²SCAN single point with Bader charges (5 atoms, 500 k-points): 4 s on 4 vCPUs (AMD EPYC)."]}}